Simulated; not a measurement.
{"formula": "Sc3Ru3SiSb2", "space_group": "P-62m", "property": "relaxed structure and formation energy", "method": {"name": "r²SCAN", "program": "dft", "known_error": "On compounds other than oxides and halides in our tests, it missed measured formation enthalpies by 0.06 eV per atom and volumes by 1.6% on average. Its competing phases and elements may have used any of our builds. Put on one zero, their energies agreed within 0.13 meV per atom in nine of ten, but about one magnetic run in fifty ended in another state."}, "notes": ["A learned potential took the relaxation's first steps, and DFT finished it. No distortion of lower symmetry was looked for, except any that an order of spins or orbitals brings, so the crystal may be unstable against one.", "The values with spin–orbit coupling rest on a further run, with no atom moved. All the others leave it out.", "The hull is built from a list of measured and predicted phases of these elements, in the same method. Most of those were relaxed by a learned potential and then loosely by DFT, which in a few left the potential's cell as it was.", "In our tests the cohesive energies of 22 transition metals missed by 0.4 eV per atom on average, and a compound carries its elements' errors in proportion.", "The states at the Fermi level are averaged over about 0.1 eV.", "Our list of phases has no other structure of this formula, so none was compared."], "values": {"formation_energy_eV_per_atom": -0.886, "energy_above_hull_meV_per_atom": 0, "cohesive_energy_eV_per_atom": 5.41, "band_gap_eV": 0.0, "states_at_fermi_level_per_eV_per_atom": 0.28, "unenhanced_sommerfeld_coefficient_mJ_per_K2_per_mol_of_atoms": 0.67, "density_g_per_cm3": 7.44, "volume_Å3_per_atom": 17.6, "magnetic_order": "none", "formation_energy_with_spin_orbit_eV_per_atom": -0.884, "band_gap_with_spin_orbit_eV": 0.0, "states_at_fermi_level_with_spin_orbit_per_eV_per_atom": 0.29, "dimensions_of_bonding": 3, "is_polar": false, "nearest_neighbours_Å": {"Ru–Si": 2.47, "Sc–Si": 2.7, "Ru–Sb": 2.76}, "neighbours": {"Sc": "1 Si at 2.70 Å, 4 Sb at 2.87 Å and 6 Ru (4 at 3.00 and 2 at 3.27 Å)", "Ru": "2 Si at 2.47 Å (98° apart), 2 Sb at 2.76 Å, 2 Ru at 2.82 Å and 6 Sc (4 at 3.00 and 2 at 3.27 Å)", "Si": "6 Ru at 2.47 Å and 3 Sc at 2.70 Å", "Sb": "3 Ru at 2.76 Å and 6 Sc at 2.87 Å"}, "shortest_distances_of_other_pairs_Å": {"Sc–Sc": 3.72, "Si–Si": 3.72, "Sb–Sb": 3.72}, "lowest_mixture_of_other_formulas": [{"formula": "ScRu2Sb", "space_group": "Fm-3m", "share_of_atoms": 0.444, "formation_energy_eV_per_atom": -0.658, "structure_is_from": "the Materials Project"}, {"formula": "ScRuSi", "space_group": "P-62m", "share_of_atoms": 0.333, "formation_energy_eV_per_atom": -0.969, "structure_is_from": "the Materials Project"}, {"formula": "ScSb", "space_group": "Fm-3m", "share_of_atoms": 0.222, "formation_energy_eV_per_atom": -1.121, "structure_is_from": "the Materials Project"}], "energy_above_that_mixture_meV_per_atom": -22}, "structure": {"cell": {"a": 7.013, "c": 3.719}, "sites": [["Sc", "3f", 0.3844, 0, 0], ["Ru", "3g", 0.7679, 0, 0.5], ["Si", "1a", 0, 0, 0], ["Sb", "2d", "1/3", "2/3", 0.5]], "relaxed_in": "r²SCAN", "before_relaxation": {"source": "a guess, made by putting other elements into another crystal's structure, and relaxing or resizing it with learned potentials", "space_group": "P-62m", "cell": {"a": 7.061, "c": 3.664}, "sites": [["Sc", "3f", 0.3819, 0, 0], ["Ru", "3g", 0.7691, 0, 0.5], ["Si", "1a", 0, 0, 0], ["Sb", "2d", "1/3", "2/3", 0.5]]}}, "notes_on_the_results": {"notes": ["The formation energy is relative to hcp Sc (ferromagnetic in r²SCAN, unlike the real metal; the moments lower that metal by about 40 meV per Sc atom), hcp Ru, diamond Si and rhombohedral Sb.", "The relaxed crystal is itself among the listed phases, one built by analogy with a form of Sc₃Ru₃Ge₂Si.", "No lower state came from starting with parallel spins. The first, coarse run had moments, which died in the relaxation."]}, "run_times": {"relaxation_and_ground_state": ["The learned potential PET-MAD, first guess at the structure, which DFT may not use (9 atoms): 10 s on 4 vCPUs (AMD EPYC).", "r²SCAN single point, 5 runs (9 atoms): from 10 s (250 k-points, light settings) to 18 s (637 k-points) on 4 vCPUs, summing to 75 s.", "r²SCAN relaxation, 3 runs (9 atoms, 5 steps): from 14 s (637 k-points) to 17 s (270 k-points, spin-polarised) on 16 vCPUs (AMD EPYC), summing to 47 s.", "r²SCAN single point with band energies (9 atoms, 396 k-points, bands at 148 k-points): 10 s on 16 vCPUs (AMD EPYC).", "r²SCAN single point with density of states (9 atoms, 128 k-points, 1,024-point k-mesh for the density of states): 21 s on 4 vCPUs (AMD EPYC).", "r²SCAN+SOC single point with density of states (9 atoms, 128 k-points, 1,024-point k-mesh for the density of states): 22 s on 16 vCPUs (AMD EPYC).", "Together these used 28 vCPU-minutes."]}}